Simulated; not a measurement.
{"formula": "CaAg3O4", "space_group": "Pm-3n", "property": "plasma frequency and Fermi velocity", "method": {"name": "r²SCAN", "program": "The DFT code and BoltzTraP2 26.3.1", "known_error": "In our tests on 28 metals, its plasma frequencies missed the measured ones by 13% in the median and were mostly too high, most of all in the magnets Fe and FeSn, at 1.7 and 2.6 times the measured."}, "notes": ["BoltzTraP2 interpolated the bands from 56 irreducible k-points. The sums over the Fermi surface are at 300 K, without spin–orbit coupling. The plasma frequency is Drude's, unscreened. All electrons are taken to have one mean free path λ, which isn't calculated. Correlations that make electrons heavier are left out."], "caution": "The crystal's structure or ground state is in some doubt; see the notes after the results.", "values": {"plasma_frequency_eV": 2.97, "rms_fermi_velocity_1e5_m_per_s": 3.63, "resistivity_times_mean_free_path_1e-16_ohm_m2": 20.6}, "structure": {"cell": {"a": 5.98}, "sites": [["Ag", "6c", 0.25, 0, 0.5], ["Ca", "2a", 0, 0, 0], ["O", "8e", 0.25, 0.25, 0.25]], "relaxed_in": "r²SCAN", "starting_structure": "a calculated one, made by putting other elements into a structure from the Materials Project or the Crystallography Open Database and relaxing it with the learned potential PET-OMat"}, "ground_state": {"method": "r²SCAN", "program": "dft", "energy_above_hull_meV_per_atom": 12, "magnetic_order": "none"}, "notes_on_the_results": {"notes": ["On their own k-mesh, these sums have 0.34 states per eV and atom at the Fermi level.", "The remaining notes are on the crystal's structure and ground state.", "By the formula's charges, there are holes on its Ag or its anions, which r²SCAN may spread too far. So the real crystal may have moments or a gap, as most other salts with such holes do in our calculations."]}, "run_times": {"this_property": ["r²SCAN single point with band energies (16 atoms, 256 k-points, bands at 28 k-points): 15 s on 4 vCPUs (AMD EPYC).", "r²SCAN single point with band energies, 2 runs (16 atoms, 256 k-points): 8 s (bands at 56 k-points) and 13 s (bands at 320 k-points) on 16 vCPUs (AMD EPYC).", "BoltzTraP2, band interpolation and Boltzmann transport, 2 runs (16 atoms, 5 bands): 2 s (28 irreducible k-points) and 2 s (56 irreducible k-points) on 4 vCPUs (Intel Xeon).", "Together these used 6.9 vCPU-minutes."]}}